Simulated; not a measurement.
{"formula": "BaNbO2N", "space_group": "P4mm", "property": "band gap", "method": {"name": "HSE06, without phonons or spin–orbit coupling, but for the values that name the coupling", "program": "dft", "known_error": "In our tests on 25 oxides of early transition metals to which it gave 2 to 4 eV, HSE06 missed the measured gap, mostly an edge of absorption, by 0.4 eV on average, and was usually too wide."}, "structure": {"cell": {"a": 4.051, "c": 4.468}, "sites": [["Ba", "1a", 0, 0, 0], ["Nb", "1b", 0.5, 0.5, 0.4876], ["O", "2c", 0.5, 0, 0.5597], ["N", "1b", 0.5, 0.5, 0.0855]], "relaxed_in": "r²SCAN", "starting_structure": "a calculated one from the Open Quantum Materials Database"}, "values": {"band_gap_eV": 2.74, "gap_type": "indirect", "valence_top_at": "A", "conduction_bottom_at": "Γ", "least_direct_gap_eV": 3.07, "least_direct_gap_at": "Γ", "band_gap_with_spin_orbit_eV": 2.72}, "measured": ["Measured on BaNbO2N (alloy, Pm-3m): band gap 1.8 eV (optical absorption edge).", "Measured on BaNbO2N (perovskite, Pm-3m): band gap 1.7 eV.", "Measured on BaNbO2N (Pm-3m): optical gap 1.82 eV (powder, 298 K, absorption onset, UV-Vis reflectance)."], "ground_state": {"method": "r²SCAN", "program": "dft", "energy_above_hull_meV_per_atom": 25, "band_gap_eV": 1.83, "magnetic_order": "none"}, "notes_on_the_results": {"notes": ["The gap with spin–orbit coupling is HSE06's, less the 0.02 eV that the coupling takes from the gap in r²SCAN on this structure.", "The remaining notes are on the crystal's structure and ground state.", "The crystal lies 25 meV per atom above another structure of this formula, one from our own calculations in space group Pmc2_1."]}, "run_times": {"this_property": ["HSE06 single point with band energies (5 atoms, 128 k-points, bands at 2 k-points): 12 s on 16 vCPUs (AMD EPYC).", "r²SCAN+SOC single point with band energies (5 atoms, 128 k-points, with a search for the band edges over many further k-points): 16 s on 16 vCPUs (AMD EPYC).", "Together these used 7.5 vCPU-minutes.", "Of these, the runs added for a study of the band edges with spin–orbit coupling (methods run: r²SCAN+SOC) used 4.3 vCPU-minutes.", "A calculation may also rest on runs that weren't added for it."]}}